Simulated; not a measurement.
{"formula": "In2Ga3Bi", "space_group": "C2/m", "property": "Bader charges", "method": {"name": "r²SCAN, with Bader's analysis of the density", "program": "our DFT code", "known_error": "In our tests on over 100 crystals, our DFT code's and VASP's mean charges of an element differed by 0.01 e in the median, and by about 0.3 e at most, in perchlorates, where our DFT code's match a calculation with all the electrons."}, "notes": ["Sites are numbered by element in the order of the structure's list, and are given only where an element's atoms differ by 0.05 e or more.", "A Bader charge is not an oxidation state: in a salt it's usually smaller, and in an alloy it also counts how the atoms share the space.", "Our own script averages the atoms' charges, and gives any maximum of the density on a bond between two like atoms of a non-metal or metalloid to those atoms.", "Electrons between the atoms, as in an electride, count as an atom's unless the density has a maximum there.", "The values leave out spin–orbit coupling."], "caution": "The crystal's structure or ground state is in some doubt; see the notes after the results.", "values": {"mean_charges_e": {"In": 0.21, "Ga": -0.04, "Bi": -0.3}, "charges_of_unlike_sites_e": {"Ga1": -0.1, "Ga2": 0.05, "Ga3": -0.07}, "mean_basin_volumes_Å3": {"In": 27.6, "Ga": 21.2, "Bi": 34.9}}, "structure": {"cell": {"a": 15.95, "b": 4.351, "c": 10.696, "beta": 124.11}, "sites": [["In", "4i", 0.0227, 0, 0.3769], ["In", "4i", 0.3376, 0, 0.6725], ["Ga", "4i", 0.1245, 0, -0.0625], ["Ga", "4i", 0.2606, 0, 0.8854], ["Ga", "4i", 0.4627, 0, 0.0763], ["Bi", "4i", 0.3129, 0, 0.3545]], "relaxed_in": "r²SCAN", "starting_structure": "a calculated one from the Alexandria database"}, "ground_state": {"method": "r²SCAN", "program": "our DFT code", "energy_above_hull_meV_per_atom": 112, "magnetic_order": "none"}, "notes_on_the_results": {"notes": ["The remaining notes are on the crystal's structure and ground state.", "The crystal's relaxation moved far from the starting structure."]}, "run_times": {"this_property": ["Our DFT code, r²SCAN single point with Bader charges (12 atoms, 300 k-points): 22 s on 16 vCPUs (AMD EPYC)."]}}